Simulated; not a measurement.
{"formula": "RbPbCuCl6", "space_group": "C2", "property": "relaxed structure and formation energy", "method": {"name": "r²SCAN+rVV10", "program": "dft"}, "notes": ["The values with spin–orbit coupling rest on a further run, with no atom moved and the spins started along c. All the others leave it out. In our tests on four compounds of Pb, formation energies lay 0.12 eV per atom below measured enthalpies on average without the coupling, and 0.03 below with it.", "The hull is built from a list of measured and predicted phases of these elements, in the same method. Most of those were relaxed by a learned potential and then loosely by DFT, which in a few left the potential's cell as it was.", "In our tests the cohesive energies of 22 transition metals missed by 0.4 eV per atom on average, and a compound carries its elements' errors in proportion.", "Without spin–orbit coupling, which lowers free atoms of Tl, Pb, Bi and Po, the cohesive energy is too high.", "A label such as Cl1 counts that element's sites, in the structure's order.", "The formation energy is relative to bcc Rb, fcc Pb, fcc Cu and Cl₂ molecules.", "Our list of phases has no other structure of this formula, so none was compared.", "r²SCAN binds monovalent Cu in halides too weakly against divalent Cu and the metal, by 0.3 to 0.5 eV for each Cu atom in our tests against measurement. So it makes the real CuCl, CuBr and CuI unstable, and halides with less Cu too stable.", "A non-collinear magnetic order, of which none was calculated, may be lower.", "Its gap is called direct or indirect in the zone of the magnetic cell, which is twice as large as the crystal's primitive cell and folds its bands.", "Without a U, the gap in r²SCAN+rVV10 of a compound with moments on an open d shell can be several times too narrow.", "r²SCAN+rVV10 can choose the wrong magnetic order, or give one to a crystal that really has none."], "caution": "Some of these results are doubtful; see the notes after them.", "structure": {"cell": {"a": 7.293, "b": 10.769, "c": 6.95, "beta": 98.71}, "sites": [["Rb", "2a", 0, 0, 0], ["Pb", "2b", 0, 0.3562, 0.5], ["Cu", "2b", 0, 0.7111, 0.5], ["Cl", "4c", 0.1196, 0.5645, 0.7176], ["Cl", "4c", 0.202, 0.2239, 0.7686], ["Cl", "4c", 0.1821, 0.8584, 0.67]], "relaxed_in": "r²SCAN+rVV10", "before_relaxation": {"source": "a calculated one from the Alexandria database", "space_group": "C2", "cell": {"a": 8.076, "b": 10.694, "c": 6.951, "beta": 104.94}, "sites": [["Rb", "2a", 0, 0, 0], ["Pb", "2b", 0, 0.3895, 0.5], ["Cu", "2b", 0, 0.7443, 0.5], ["Cl", "4c", 0.0995, 0.6015, 0.7434], ["Cl", "4c", 0.1654, 0.2514, 0.7941], ["Cl", "4c", 0.2015, 0.8924, 0.6206]]}}, "values": {"formation_energy_eV_per_atom": -1.221, "energy_above_hull_meV_per_atom": 108, "cohesive_energy_eV_per_atom": 2.99, "band_gap_eV": 0.36, "gap_is_direct": false, "least_direct_gap_eV": 0.42, "density_g_per_cm3": 3.5, "volume_Å3_per_atom": 29.97, "magnetic_order": "antiferromagnetic", "kind_of_order_is_decided_in_this_method": true, "net_moment_μB_per_formula_unit": 0.0, "formation_energy_with_spin_orbit_eV_per_atom": -1.191, "band_gap_with_spin_orbit_eV": 0.36, "dimensions_of_bonding": 3, "is_polar": true, "nearest_neighbours_Å": {"Cu–Cl": 2.27, "Pb–Cl": 2.62, "Rb–Cl": 3.21}, "neighbours": {"Rb": "8 Cl (6 at 3.21 to 3.36 and 2 at 3.89 Å)", "Pb": "6 Cl (2 at 2.62, 2 at 2.76 and 2 at 2.77 Å) [PbCl₆ octahedron, angles 72 to 114°]", "Cu": "6 Cl (2 at 2.27, 2 at 2.28 and 2 at 3.08 Å)", "Cl1": "1 Cu at 2.27 Å, 1 Pb at 2.77 Å (Cu–Cl–Pb 98°) and 1 Rb at 3.22 Å", "Cl2": "1 Pb at 2.62 Å, 1 Cu at 3.08 Å and 2 Rb at 3.36 and 3.89 Å", "Cl3": "1 Cu at 2.28 Å, 1 Pb at 2.76 Å (Cu–Cl–Pb 104°) and 1 Rb at 3.21 Å"}, "shortest_distances_of_other_pairs_Å": {"Pb–Cu": 3.82}, "lowest_mixture_of_other_formulas": [{"formula": "Rb2PbCl6", "space_group": "Fm-3m", "share_of_atoms": 0.5, "formation_energy_eV_per_atom": -1.634, "structure_is_from": "the Materials Project"}, {"formula": "CuCl2", "space_group": "C2/m", "share_of_atoms": 0.333, "formation_energy_eV_per_atom": -0.804, "structure_is_from": "the Materials Project"}, {"formula": "PbCl2", "space_group": "Pnma", "share_of_atoms": 0.167, "formation_energy_eV_per_atom": -1.464, "structure_is_from": "the Materials Project"}], "energy_above_that_mixture_meV_per_atom": 108}, "notes_on_the_results": {"notes": ["DFT reaches this structure both by itself and after a learned potential has taken the relaxation's first steps. No distortion of lower symmetry was looked for, except any that an order of spins or orbitals brings, so the crystal may be unstable against one.", "The crystal's relaxation moved far from the starting structure.", "Through its 6 Cl, Pb shares edges with 3 Cu. Through its 6 Cl, Cu shares edges with 3 Pb. That count leaves out Rb.", "Spin–orbit coupling changes the gap by at most a third, and on average narrows the direct gaps by under a third of the least one, so the bands are taken not to be inverted by it."], "on_the_method": {"known_error": "On compounds with a large volume per atom in our tests, it missed measured formation enthalpies by 0.06 eV per atom and volumes by 1.7% on average. Its competing phases and elements may have used any of our builds. Put on one zero, their energies agreed within 0.13 meV per atom in nine of ten, but about one magnetic run in fifty ended in another state."}}, "run_times": {"relaxation_and_ground_state": ["The learned potential PET-MAD, first guess at the structure, which DFT may not use (9 atoms): 11 s on 4 vCPUs (Intel Xeon).", "r²SCAN+rVV10 single point, 3 runs (9 atoms): from 16 s (84 k-points, light settings) to 31 s (45 k-points, spin-polarised) on 4 vCPUs (Intel Xeon), summing to 77 s.", "r²SCAN+rVV10 single point, 20 runs (spin-polarised): from 6 s (9 atoms, 96 k-points, light settings) to 43 s (9 atoms, 336 k-points) on 16 vCPUs, summing to 6.3 min.", "r²SCAN+rVV10 relaxation, 5 runs (9 atoms, spin-polarised): from 14 s (60 k-points, 2 steps) to 2.6 min (160 k-points, 18 steps) on 16 vCPUs (Intel Xeon), summing to 5.2 min.", "r²SCAN+rVV10 single point with band energies, 3 runs (18 atoms, spin-polarised): from 16 s (24 k-points, bands at 12 k-points) to 82 s (72 k-points, bands at 95 k-points) on 16 vCPUs (Intel Xeon), summing to 2.4 min.", "r²SCAN+rVV10+SOC single point with band energies, 2 runs (18 atoms, 24 k-points): 54 s (bands at 12 k-points) and 56 s (with a search for the band edges over many further k-points) on 16 vCPUs (Intel Xeon).", "Together these used 4.3 vCPU-hours."]}}